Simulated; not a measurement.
{"formula": "W3Ni3C", "space_group": "Fd-3m", "property": "Raman spectrum", "method": {"name": "harmonic modes at Γ, from force constants by perturbation theory in r²SCAN", "program": "The DFT code, with our own scripts for the modes and their symmetries", "known_error": "In our tests on 8 metals, half of 23 measured Raman lines were met within 2.1%, but three were 13 to 15% off."}, "notes": ["The lines' areas aren't calculated.", "The k-points can move a metal's low modes far: in our tests a denser mesh raised one by half in one metal, and made a large imaginary one real in another.", "The values leave out spin–orbit coupling."], "caution": "Some of these results are doubtful; see the notes after them.", "values": {"lines_allowed_by_symmetry": 9, "strongest_line_cm-1": null, "strongest_line_percent_of_area": null, "strongest_line_efficiency_1e-9_per_cm_per_sr": null, "total_efficiency_1e-9_per_cm_per_sr": null, "lines": [{"frequency_cm-1": 105, "symmetry": "T2g", "kinetic_energy_and_motion": "W 96%"}, {"frequency_cm-1": 110, "symmetry": "A1g", "kinetic_energy_and_motion": "W 100%"}, {"frequency_cm-1": 119, "symmetry": "Eg", "kinetic_energy_and_motion": "W 96%"}, {"frequency_cm-1": 148, "symmetry": "T2g", "kinetic_energy_and_motion": "W 88%"}, {"frequency_cm-1": 180, "symmetry": "T2g", "kinetic_energy_and_motion": "W 96%"}, {"frequency_cm-1": 224, "symmetry": "T2g", "kinetic_energy_and_motion": "Ni 85%, W 15%"}, {"frequency_cm-1": 245, "symmetry": "A1g", "kinetic_energy_and_motion": "Ni 100%"}, {"frequency_cm-1": 255, "symmetry": "T2g", "kinetic_energy_and_motion": "Ni 96%"}, {"frequency_cm-1": 256, "symmetry": "Eg", "kinetic_energy_and_motion": "Ni 96%"}], "optical_modes_by_where_symmetry_allows_them": {"Raman": "2A1g + 2Eg + 5T2g", "infrared": "8T1u", "neither Raman nor infrared": "4A2u + 4Eu + 3T1g + 5T2u"}}, "structure": {"origin_choice": 2, "cell": {"a": 11.009}, "sites": [["W", "48f", 0.4156, 0.125, 0.125], ["Ni", "16c", 0, 0, 0], ["Ni", "32e", 0.2094, 0.2094, 0.2094], ["C", "16d", 0.5, 0.5, 0.5]], "relaxed_in": "r²SCAN", "starting_structure": "a calculated one from the Open Quantum Materials Database"}, "ground_state": {"method": "r²SCAN", "program": "dft", "energy_above_hull_meV_per_atom": 75, "magnetic_order": "none"}, "notes_on_the_results": {"notes": ["In r²SCAN the crystal has no gap, so any laser would be in resonance.", "A separate calculation of its harmonic spectrum, by frozen waves, found no imaginary mode at its own wavevectors."]}, "run_times": {"this_property": ["r²SCAN DFPT Γ-point phonons with their ground state (28 atoms, 7×7×7 k-mesh): 4.2 h on 16 vCPUs (Intel Xeon)."]}}